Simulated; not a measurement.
{"formula": "NaVSi2O6", "space_group": "C2/c", "property": "the elastic constants, and the bulk, shear and Young's moduli, in a hybrid", "method": {"name": "small strains in a hybrid, starting from the crystal as relaxed in r²SCAN0", "program": "dft", "run_in": "r²SCAN0", "as_run": ["The DFT code strained the relaxed crystal in r²SCAN0. Its stresses aren't corrected for its coarse k-mesh, since we make no such correction for a magnetic insulator."], "in_general": "The crystal is strained slightly along each independent direction, in the hybrid that relaxed it and its own magnetic order. Each cell's atoms are relaxed on a coarse k-mesh, and r²SCAN's change of stress on a fine one corrects for that, except in a magnetic or correlated insulator, or where a strain nearly closes r²SCAN's gap. The moduli are Hill's means at 0 K. The DFT code relaxes the crystal and each strained cell's atoms, and gives the stresses. Our own scripts combine them and fit the constants."}, "notes": ["The DFT code strained the relaxed crystal in r²SCAN0. Its stresses aren't corrected for its coarse k-mesh, since we make no such correction for a magnetic insulator."], "values": {"bulk_modulus_in_GPa": 134, "shear_modulus_in_GPa": 80, "Young's_modulus_in_GPa": 201}, "structure": {"cell": {"a": 9.596, "b": 8.675, "c": 5.281, "beta": 106.86}, "sites": [["Na", "4e", 0, 0.1997, 0.25], ["V", "4e", 0, 0.5939, 0.25], ["Si", "8f", 0.2079, 0.0908, 0.7574], ["O", "8f", 0.1162, 0.4194, 0.1472], ["O", "8f", 0.1376, 0.2573, 0.6917], ["O", "8f", 0.1478, 0.0089, 0.9836]], "relaxed_in": "r²SCAN0", "starting_structure": "a measured one from the Crystallography Open Database"}, "notes_on_the_results": {"notes": ["Elastic constants in GPa (atoms relaxed under strains of about 1%, x along a and y in the plane of a and b): C₁₁ = 239, C₁₂ = 99.5, C₁₃ = 57.8, C₂₂ = 223, C₂₃ = 69.3, C₃₃ = 308, C₄₄ = 74.8, C₅₅ = 56.9, C₆₆ = 106, C₁₅ = 12.9, C₂₅ = 14.7, C₃₅ = 15.2, C₄₆ = −3.4.", "A polycrystal, by Hill's mean: bulk modulus 134 GPa, shear modulus 80.4 GPa, Young's modulus 201 GPa, Poisson's ratio 0.25."]}, "run_times": {"this_calculation": ["r²SCAN0 relaxation in a fixed cell for the elastic constants, 9 runs (20 atoms, 30 k-points, spin-polarised): from 78 s (2 steps) to 6.3 min (6 steps) on 16 vCPUs, summing to 23 min."]}}